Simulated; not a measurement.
{"formula": "Ta3N5", "space_group": "Cmcm", "property": "point defect", "of": {"defect": "N vacancy", "site": ["N", "8f", 0, 0.047, 0.1188]}, "method": {"name": "DD-RSH-CAM supercell at one k-point, with the atoms relaxed from where r²SCAN left them after a search in PBEsol, and corrected for its size, with r²SCAN's changes of energy in a larger supercell of 160 atoms", "program": "VASP 6.6.1, with our DFT code for the band gap and the permittivities, and pydefect 0.10.1 for the correction", "known_error": "Seven anion vacancies' levels were 0.2 eV from measured ones on average; those tests had no larger supercell and no relaxation in the hybrid."}, "notes": ["An element's sites are numbered in the order in which the structure lists them.", "The remaining notes are on the crystal's structure and ground state.", "The gap in r²SCAN is typically 20 to 30% too narrow, by our tests."], "caution": "Some of these results are doubtful; see the notes after them.", "structure": {"cell": {"a": 3.873, "b": 10.26, "c": 10.296}, "sites": [["Ta", "4c", 0, 0.1968, 0.25], ["Ta", "8f", 0, 0.1334, 0.56], ["N", "4c", 0, 0.7631, 0.25], ["N", "8f", 0, 0.047, 0.1188], ["N", "8f", 0, 0.3079, 0.0741]], "relaxed_in": "r²SCAN", "starting_structure": "a measured one from the Crystallography Open Database"}, "values": {"host_band_gap_eV": 2.35, "stable_charges": null, "transition_levels": [{"charges": "+3/+1", "above_valence_band_eV": 2.02, "below_conduction_band_eV": 0.33}, {"charges": "+1/0", "above_valence_band_eV": null, "below_conduction_band_eV": null}]}, "ground_state": {"method": "r²SCAN", "program": "our DFT code", "energy_above_hull_meV_per_atom": 0, "magnetic_order": "none"}, "notes_on_the_results": {"notes": ["Charges from +3 to +1 were calculated, in a supercell of 80 atoms whose images lie 10.3 Å apart. There, at one mean-value k-point, away from Γ, VASP relaxed 16 defect structures with PBEsol, and then, with r²SCAN, the best at each charge that the defect held. A relaxation stops, often at its first step in the second functional, once it is predicted to gain under 4 meV more in the first or 8 meV in the second, and that gain is counted. One that runs out of steps may have up to 50 meV left. The size correction (after Kumagai and Oba) uses a static permittivity of 33 to 56 by axis. Each of three sites of N had its own search through the charges. The numbers here are for the site N2, on which the defect costs least in r²SCAN, to within 0.1 eV, in mid-gap.", "VASP then relaxed the perfect cell and three of the defect's structures in DD-RSH-CAM, on the same lattice. The perfect cell's atoms moved by up to 0.01 Å, which gained 0.04 eV, and the defect's structures were given the same moves beforehand. The valence-band top is the perfect cell's highest level, moved by r²SCAN's step from its k-point to the true top. The gap of 2.35 eV is DD-RSH-CAM's by our DFT code on r²SCAN's structure, plus the 0.01 eV by which relaxing widened it at the cell's k-point. These values leave out spin–orbit coupling, which hardly changes the ground state's gap. DD-RSH-CAM's share of exact exchange falls from 100% at short range to 11% at long range, which is the inverse of the crystal's electronic permittivity, and is half way between at 0.3 Å. Where a band edge is made of d levels whose shell isn't full, DD-RSH-CAM's gap can be far too wide: by 1 to 3 eV in the monoxides from MnO to NiO (Liu et al., 2020, J. Phys.: Condens. Matter 32, 015502). In our tests it is 0.7 eV too wide in TiO₂, whose shell is empty, and in LiCoO₂, whose cobalt has no moment, it is 6.5 eV where HSE06 gives 4.2.", "The study in r²SCAN has these doubts. A separate search, for the crystal's doping limits, found this defect lower in the first supercell, with a formation energy at the valence-band top of −0.19 eV at a charge of +1, though perhaps on another site. So a stable charge or a level may be missing or wrong here. No charge more negative than +1 was calculated. The defect may rearrange again to take more carriers, so which of those are stable isn't known. The hybrid started only from its structures, so a level beside a charge of 0 isn't settled here either.", "With r²SCAN, VASP also relaxed the states that are stable or nearly so in a larger supercell, of 160 atoms whose images lie 12.9 Å apart, and corrected them likewise. That changed their energies by −0.15 eV at +3, −0.04 eV at +2 and +0.02 eV at +1. DD-RSH-CAM wasn't run in that cell, and its energies at those charges are given the same changes.", "As the Fermi level rises through the gap, the defect's charge seems to go from +3 to +1, then 0. (+3/+1) lies 2.02 eV above the valence-band top and 0.33 eV below the conduction-band bottom. It takes more than one electron at once, but there the charge +2 lies 0.03 eV higher, so near that a negative U isn't shown. (+1/0) is shallow: no supercell had that charge, and a hydrogen-like model with a calculated band mass of 0.46 free-electron masses binds it by under 0.01 eV.", "Counting from the valence-band top, the study from r²SCAN's energies, in HSE06's gap of 2.2 eV, has (+3/+1) at 1.83 eV; (+1/0) shallow, under 0.01 eV from the conduction-band bottom by a hydrogen-like model. That puts (+3/+1) 0.41 eV below HSE06's conduction-band bottom. Not all of that study's levels are settled.", "At a charge of +3, its 3 nearest Ta (at first 1.94 to 2.05 Å away) move about 0.3 Å outwards. At a charge of +1, its 3 nearest Ta (at first 1.94 to 2.05 Å away) move about 0.15 Å outwards.", "The defect's own relaxation in DD-RSH-CAM gained 0.04 eV at +3, 0.04 eV at +2 and 0.03 eV at +1.", "The following capture's numbers are only for information, and aren't settled, since one of its two states isn't counted as stable. At a charge of +1 the defect can capture a hole from the valence-band top, which frees 1.99 eV. The atoms then move, by 2.7 amu^½ Å in mass-weighted distance, and give 0.50 eV to phonons, so the emission peaks at 1.50 eV. Of that relaxation, 0.16 eV is the correction for the cell's size, mostly for the ions' polarisation beyond it. The motion and its forces are only those within the cell. By the forces that set off that motion, the phonons' mean energy is 50 meV, and so the Huang–Rhys factor is 9.8. That makes the band 0.37 eV wide at half its height in the cold, and 0.43 eV at 300 K. The two states' parabolas cross 1.1 eV up, which is the classical barrier to capture without light. Any error in DD-RSH-CAM's gap passes into these energies. This capture is at the level (+2/+1), 1.99 eV above the valence-band top and 0.36 eV below the conduction-band bottom. That isn't among the levels above, since the state at a charge of +2 misses being stable by 0.03 eV where it comes nearest. In that state, with one unpaired electron and 62% of the atoms' spin on four Ta, its 3 nearest Ta (at first 1.94 to 2.05 Å away) move about 0.25 Å outwards.", "No run was made at a charge of 0, so a deeper state there isn't ruled out. No run was made at a negative charge, since the search stops where PBEsol shows no level of the defect's own for more electrons, so such a state isn't ruled out.", "The levels on the other sites are only for information, and are from r²SCAN's energies in the first supercell, counted from HSE06's valence-band top. On N3 it costs 0.22 eV more in mid-gap, and has (+3/+2) at 1.40 eV; (+2/+1) at 1.40 eV; (+1/0) not settled. On N1 it costs 0.46 eV more in mid-gap, and has (+3/+2) at 1.45 eV; (+2/+1) at 1.47 eV; (+1/0) shallow, under 0.01 eV from the conduction-band bottom by a hydrogen-like model. So a lower state on another site may have been missed."]}, "run_times": {"this_property": ["Our DFT code, r²SCAN DFPT permittivity and Born charges with their ground state (16 atoms, 80 k-points, further k-points of its own for the field's response): 34 s on 16 vCPUs (Intel Xeon).", "Our DFT code, RPA@r²SCAN dielectric matrix at one q-point with its ground state (16 atoms, 3 k-points, 853 empty bands, 150 eV screening cutoff): 14 s on 16 vCPUs (AMD EPYC).", "Our DFT code, DD-RSH-CAM single point (16 atoms, 81 k-points): 90 s on 16 vCPUs (Intel Xeon).", "Our DFT code, DD-RSH-CAM's screened stand-in single point with band energies (16 atoms, 81 k-points, bands at 10 k-points): 2.2 min on 16 vCPUs (AMD EPYC).", "Our DFT code, r²SCAN single point (16 atoms, 48 k-points): 7 s on 4 vCPUs (AMD EPYC).", "Our DFT code, HSE06 single point with band energies (16 atoms, 81 k-points, bands at 10 k-points): 2.4 min on 16 vCPUs (AMD EPYC).", "Our DFT code, r²SCAN single point with band energies (16 atoms, 96 k-points, bands at 4 k-points): 10 s on 4 vCPUs (AMD EPYC).", "Our DFT code, r²SCAN DFPT Γ-point phonons, permittivity and Born charges with their ground state (16 atoms, 80 k-points, further k-points of its own for the field's response): 58 s on 16 vCPUs (Intel Xeon).", "pydefect, finite-size charge corrections, 33 runs: 2 to 3 s each on 4 vCPUs, summing to 74 s.", "Its runs, timed or not, include those on the perfect crystal, and the semilocal search for the defect's structures."]}}